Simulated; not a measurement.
{"formula": "Sn2P2S6", "space_group": "R-3", "property": "quasiparticle band gap", "method": {"name": "G₀W₀ from r²SCAN, without phonons or spin–orbit coupling, but for the values that name the coupling", "program": "dft", "known_error": "In our tests on 16 semiconductors with heavy atoms, none an oxide, G₀W₀ from r²SCAN missed the measured band gap by 0.2 eV on average without spin–orbit coupling, and by 0.13 with it."}, "notes": ["For the gap with spin–orbit coupling, each band edge is moved as the coupling moves it in r²SCAN.", "The DFT code gives the quasiparticle levels, and our own scripts extrapolate them in plane waves and k-points and interpolate them onto a denser mesh of k-points.", "Coordinates of k are in the reciprocal axes of the conventional cell."], "caution": "The crystal's structure or ground state is in some doubt; see the notes after the results.", "values": {"band_gap_eV": 2.39, "gap_type": "indirect", "valence_top_at": "near k = (0.1, 0.19, 1.33)", "conduction_bottom_at": "near k = (0.63, −0.3, 0.27)", "least_direct_gap_eV": 2.66, "least_direct_gap_at": "zone-boundary point k = (0, 0, 1.5)", "numerical_error_eV": 0.06, "quasiparticle_weight_at_valence_top": 0.76, "quasiparticle_weight_at_conduction_bottom": 0.78, "gap_between_the_same_states_in_r²SCAN_eV": 1.69, "gap_between_the_same_states_with_bare_exchange_eV": 6.8, "band_gap_with_spin_orbit_eV": 2.37, "conduction_bottom_with_spin_orbit_at": "near k = (0.65, −0.31, 0.46)", "least_direct_gap_with_spin_orbit_eV": 2.63}, "structure": {"cell": {"a": 6.586, "c": 19.21}, "sites": [["Sn", "6c", 0, 0, 0.1885], ["P", "6c", 0, 0, 0.4425], ["S", "18f", 0.0746, 0.3271, 0.5866]], "relaxed_in": "r²SCAN+rVV10", "starting_structure": "a calculated one from the Materials Project"}, "ground_state": {"method": "r²SCAN+rVV10", "program": "dft", "energy_above_hull_meV_per_atom": 65, "band_gap_eV": 1.66, "band_gap_with_spin_orbit_eV": 1.64, "magnetic_order": "none"}, "notes_on_the_results": {"notes": ["G₀W₀ starts from r²SCAN without rVV10, whose gap on this structure is 1.69 eV.", "On 32 k-points, with the screening and the empty bands cut off at 100 eV, G₀W₀'s gap is an unconverged 2.23 eV. Extrapolating the mesh, from 16 and 32 points, changes that by 0.00 eV. Extrapolating the basis, by runs with harder PAW files and cutoffs of up to 260 eV on a coarser mesh, and by a remainder that is fitted to higher cutoffs in small cells, changes it by +0.15 eV. An edge lies between the mesh's points, where the correction is interpolated. The numerical error is about ±0.06 eV, mostly from the basis.", "Spin–orbit coupling changes r²SCAN's gap by under 0.02 eV.", "The remaining notes are on the crystal's structure and ground state.", "The crystal lies 65 meV per atom above another structure of this formula, a measured one (COD 7222638) in space group Pc."]}, "run_times": {"this_property": ["G₀W₀@r²SCAN quasiparticle energies with their ground state, 4 runs (10 atoms): from 5 s (4 k-points, 583 bands, 100 eV screening cutoff) to 13 s (4 k-points, 1,203 bands, 165 eV screening cutoff) on 4 vCPUs (AMD EPYC), summing to 35 s.", "G₀W₀@r²SCAN quasiparticle energies with their ground state, 2 runs (10 atoms): 9 s (32 k-points, 583 bands, 100 eV screening cutoff) and 37 s (4 k-points, 2,335 bands, 260 eV screening cutoff) on 16 vCPUs.", "r²SCAN+rVV10 single point with band energies, 2 runs (10 atoms, 50 k-points, bands at 4 k-points): 4 to 9 s each on 4 vCPUs (Intel Xeon).", "r²SCAN single point, 2 runs (10 atoms): 6 s (50 k-points) and 7 s (196 k-points) on 4 vCPUs (Intel Xeon 6975P-C).", "r²SCAN single point with band energies, 3 runs (10 atoms, 50 k-points): from 6 s (bands at 40 k-points) to 11 s (bands at 65 k-points) on 4 vCPUs (Intel Xeon), summing to 24 s.", "r²SCAN single point with band energies (10 atoms, 50 k-points, bands at 30 k-points): 3 s on one H100 GPU.", "r²SCAN+SOC single point with band energies (10 atoms, 50 k-points, with a search for the band edges over many further k-points): 3 s on one H100 GPU.", "Together these used 18 vCPU-minutes and 6 s of an H100."]}}